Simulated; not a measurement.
{"material": "amorphous SiO₂/largely crystalline HfO₂ with an oxide layer of 50% Al and 50% B", "family": "dipole layers between amorphous silica and largely crystalline hafnia", "design": {"dopant": "Al", "codopant": "B", "share": 50}, "added_cations_1e14_per_cm2": {"Al": 3.63, "B": 3.63}, "method": "Learned potentials made this structure. NEP89 quenched the two films, and PET-MAD relaxed them, and then, with every mass set to 25 u, melted the middle of the stack at 5000 K, held it at 3200 K for 4.5 ps, cooled it to 1400 K in 9 ps and then to 100 K, and relaxed it. r²SCAN at 500 eV (PAW, Γ point, dipole correction) then relaxed it for up to 12 steps, towards 0.12 eV/Å. Atoms tagged 0 stayed where the potentials put them, and those tagged 2 moved as one body. The undoped stacks' and crystalline oxides' values were calculated beforehand in the DFT code, with the same PAW files. A threshold shift is the vacuum step of a blank, which is the same stack with a layer of HfO₂, less this stack's.", "check_against_measurements": "This method missed its check: for six elements, differences between mean shifts were 0.32 V off, where 0.25 was allowed and predicting no change gives 0.44. That supports a large change's direction, and not its size. The other quantities are unchecked. Measured with Al alone, in other stacks: +40 mV for each 10¹⁴/cm² (Suarez-Segovia et al., IEEE Electron Device Letters), and +0.12 V for 0.56 nm of its oxide (Zheng et al., IEEE Transactions on Electron Devices, 2022). No measured shift was compared for B.", "limits": "There is no silicon channel, gate metal or fixed charge, and the layer was put at the interface by hand. The potentials have no explicit long-range electrostatics. PET-MAD's energies favour large dipoles more than r²SCAN's do, so it probably exaggerates differences between layers. The slab's free faces can set its gap. The melt's height is fixed by an assumed volume for each oxide, which the added thickness mostly repeats.", "note": "This is one small glass. Its step scatters from glass to glass by 0.6 to 1.2 V, depending on the layer, so only the mean of many is a prediction. A state's shares are as the DFT code divides it among the atoms, and another division would give other shares.", "zero_of_the_shifts": "The blank only adds HfO₂ to HfO₂, which should shift nothing, yet its vacuum step lies 0.26 ± 0.05 V from that of the stack with no layer, for an unknown cause. So the zero of these shifts is unsure by about that much, and those from the blank were mostly more negative than the measured ones.", "threshold_shift_of_all_cells_V": {"mean": 0.003, "standard_error": 0.094, "cells": 128, "mean_from_the_stack_with_no_layer": 0.268}, "r2SCAN": {"vacuum_step_hafnia_less_silica_eV": -0.152, "slab_gap_eV": 4.256, "highest_filled_state_shares": {"O": 0.95, "Si": 0.0, "Hf": 0.05, "Al": 0.0, "B": 0.0}, "lowest_empty_state_shares": {"O": 0.65, "Si": 0.15, "Hf": 0.17, "Al": 0.01, "B": 0.02}, "threshold_shift_V": -1.441, "largest_force_left_eV_per_angstrom": 0.117, "dopants": {"Al": {"effective_coordination_number": 4.16, "oxygen_bond_angstrom": 1.786, "share_of_its_oxygens_on_Si": 0.06, "share_of_its_oxygens_on_Hf": 0.81}, "B": {"effective_coordination_number": 2.96, "oxygen_bond_angstrom": 1.372, "share_of_its_oxygens_on_Si": 0.3, "share_of_its_oxygens_on_Hf": 0.4}}, "Si_O_Si_bridges": 46, "oxygens_on_one_Si": 4, "O_O_bonds": 0}, "structure_from_the_learned_potentials": {"cell_angstrom": [10.5, 10.5, 29.0], "elements": "O O O Si O O Si O O Si Si Si O O Si Si O Si O Si O Si Si Si O O Si O Si O O O Si Si O O Si O O Si O O Si O O O O O O O O O O Si O Si Si O O Si O O O O O O O O Si O O O O O O O Hf Hf Hf Hf Hf Hf O Hf O Hf O O O O Hf O Hf O O O Hf O O Hf O O O O O O Hf Hf O O O O Hf Hf O O O O O O O O O O Hf O O O O O Hf Hf Hf Hf O Hf O Hf O O O O O Hf Al O O O O O O Al B Al B O O O B Al O O O B", "tags": "10010000100000111011110111110010001010000100001011110011000110000111010121122221211111121222112222112211111121212121211121222121221122221212122111111111111111111111", "positions_angstrom": [[1.335, 10.245, 12.955], [1.394, 6.51, 7.649], [8.62, 4.161, 5.391], [0.354, 6.547, 11.222], [8.257, 10.079, 8.931], [5.277, 7.773, 5.863], [3.845, 8.242, 6.431], [9.301, 0.424, 6.829], [5.337, 8.167, 10.439], [4.896, 7.31, 9.142], [1.675, 0.043, 9.017], [8.517, 4.153, 8.519], [9.757, 8.275, 7.563], [2.667, 0.768, 7.98], [8.416, 10.155, 10.56], [6.97, 2.404, 11.303], [5.592, 2.277, 12.182], [6.628, 7.547, 6.717], [4.101, 6.044, 9.84], [2.591, 0.293, 12.08], [4.015, 2.193, 10.105], [6.493, 7.886, 11.546], [4.367, 3.67, 6.434], [4.779, 9.255, 13.634], [9.934, 9.996, 11.146], [9.609, 5.736, 11.896], [8.148, 5.203, 11.394], [0.719, 7.841, 12.133], [2.022, 5.938, 6.266], [6.277, 7.185, 8.284], [7.721, 8.84, 11.182], [3.202, 4.806, 6.3], [3.911, 0.792, 6.969], [8.727, 9.536, 7.48], [6.507, 2.672, 9.76], [3.847, 7.892, 8.035], [0.095, 9.305, 12.468], [3.892, 2.138, 6.011], [4.679, 3.568, 8.023], [0.535, 7.675, 8.369], [0.061, 2.708, 6.56], [7.772, 3.692, 11.897], [7.195, 4.681, 6.062], [7.486, 8.92, 6.649], [1.434, 8.998, 8.613], [0.747, 5.16, 5.549], [8.072, 6.178, 17.04], [3.81, 9.864, 6.188], [10.458, 7.08, 9.758], [7.802, 1.011, 11.235], [5.944, 8.349, 12.998], [2.918, 1.856, 12.415], [7.202, 4.192, 7.599], [10.064, 4.243, 6.211], [6.994, 6.337, 11.641], [3.321, 5.672, 11.212], [5.148, 2.332, 8.952], [7.341, 6.294, 6.0], [0.371, 0.977, 8.816], [4.096, 2.664, 11.65], [2.244, 0.06, 10.526], [2.702, 7.331, 5.677], [9.688, 4.899, 7.662], [8.979, 2.593, 8.636], [5.714, 4.137, 5.584], [1.706, 5.645, 11.095], [3.83, 4.255, 11.787], [8.284, 5.03, 9.81], [9.943, 1.676, 7.684], [3.67, 6.827, 12.343], [5.21, 1.019, 7.965], [3.951, 10.008, 12.48], [9.969, 0.853, 23.609], [7.911, 7.874, 18.823], [9.198, 10.486, 17.586], [1.219, 3.246, 21.593], [2.972, 4.663, 22.074], [1.219, 2.0, 23.181], [8.225, 7.245, 23.184], [6.643, 7.733, 17.093], [6.471, 4.664, 22.073], [6.615, 2.799, 17.896], [1.449, 9.35, 17.829], [8.638, 5.945, 18.976], [5.176, 1.468, 16.953], [2.834, 9.08, 16.354], [9.863, 4.461, 20.016], [8.231, 8.494, 21.601], [10.262, 2.046, 19.419], [1.221, 5.774, 21.794], [9.972, 9.909, 22.087], [1.223, 8.495, 21.601], [1.212, 3.601, 19.394], [10.411, 6.832, 19.06], [9.975, 8.541, 23.563], [2.971, 8.543, 23.557], [8.22, 1.998, 23.179], [2.969, 3.296, 23.549], [3.0, 3.875, 15.529], [3.365, 2.237, 16.844], [9.97, 3.294, 23.554], [4.72, 0.525, 21.79], [10.106, 9.75, 19.865], [5.115, 4.628, 14.597], [2.209, 2.025, 18.448], [2.015, 7.251, 16.421], [4.662, 5.325, 19.348], [1.418, 5.491, 16.005], [4.722, 5.778, 21.786], [2.915, 4.487, 19.988], [6.468, 3.294, 23.545], [8.159, 10.42, 15.005], [2.969, 9.911, 22.083], [8.103, 9.834, 19.156], [2.976, 6.1, 23.602], [5.478, 6.974, 18.565], [8.223, 0.521, 21.795], [2.688, 0.584, 16.072], [5.679, 6.692, 15.635], [7.466, 1.646, 19.262], [2.97, 0.855, 23.605], [10.233, 5.751, 15.145], [1.218, 0.523, 21.796], [4.718, 3.251, 21.59], [6.47, 9.912, 22.082], [6.512, 4.902, 19.964], [6.472, 6.101, 23.601], [3.096, 7.128, 19.524], [8.226, 3.246, 21.593], [8.223, 5.774, 21.79], [0.544, 0.671, 18.121], [4.509, 8.695, 19.47], [4.719, 2.001, 23.175], [4.724, 7.247, 23.18], [9.971, 6.099, 23.606], [9.972, 4.661, 22.078], [4.376, 8.966, 17.44], [1.222, 7.246, 23.185], [3.613, 8.18, 14.3], [6.473, 8.543, 23.554], [2.894, 9.715, 19.984], [4.722, 8.5, 21.598], [6.468, 0.854, 23.603], [1.301, 8.148, 19.526], [9.009, 1.014, 16.161], [7.477, 1.889, 16.287], [6.239, 9.724, 19.976], [0.106, 1.609, 16.401], [8.22, 3.917, 18.309], [6.855, 9.711, 17.287], [7.353, 5.418, 14.479], [6.364, 0.385, 16.046], [3.801, 4.727, 14.813], [8.728, 2.898, 19.772], [3.431, 6.955, 13.661], [8.19, 8.04, 15.296], [5.282, 10.122, 14.86], [4.814, 3.869, 17.941], [8.62, 9.166, 14.659], [8.613, 6.265, 15.344], [3.01, 5.828, 14.377], [9.574, 9.081, 13.68], [1.168, 4.511, 17.653], [6.091, 5.624, 14.892]]}, "structure_after_r2SCAN": {"cell_angstrom": [10.5, 10.5, 29.0], "elements": "O O O Si O O Si O O Si Si Si O O Si Si O Si O Si O Si Si Si O O Si O Si O O O Si Si O O Si O O Si O O Si O O O O O O O O O O Si O Si Si O O Si O O O O O O O O Si O O O O O O O Hf Hf Hf Hf Hf Hf O Hf O Hf O O O O Hf O Hf O O O Hf O O Hf O O O O O O Hf Hf O O O O Hf Hf O O O O O O O O O O Hf O O O O O Hf Hf Hf Hf O Hf O Hf O O O O O Hf Al O O O O O O Al B Al B O O O B Al O O O B", "tags": "10010000100000111011110111110010001010000100001011110011000110000111010121122221211111121222112222112211111121212121211121222121221122221212122111111111111111111111", "positions_angstrom": [[1.307, 10.208, 12.943], [1.394, 6.51, 7.649], [8.62, 4.161, 5.391], [0.38, 6.505, 11.19], [8.257, 10.079, 8.931], [5.277, 7.773, 5.863], [3.845, 8.242, 6.431], [9.301, 0.424, 6.829], [5.325, 8.164, 10.44], [4.896, 7.31, 9.142], [1.675, 0.043, 9.017], [8.517, 4.153, 8.519], [9.757, 8.275, 7.563], [2.667, 0.768, 7.98], [8.415, 10.123, 10.564], [6.977, 2.375, 11.294], [5.6, 2.232, 12.161], [6.628, 7.547, 6.717], [4.118, 6.027, 9.823], [2.57, 0.258, 12.086], [4.016, 2.155, 10.091], [6.476, 7.874, 11.56], [4.367, 3.67, 6.434], [4.716, 9.205, 13.645], [9.934, 9.934, 11.126], [9.616, 5.721, 11.864], [8.142, 5.191, 11.391], [0.806, 7.806, 12.052], [2.022, 5.938, 6.266], [6.277, 7.185, 8.284], [7.705, 8.815, 11.17], [3.202, 4.806, 6.3], [3.911, 0.792, 6.969], [8.727, 9.536, 7.48], [6.511, 2.662, 9.75], [3.847, 7.892, 8.035], [0.105, 9.227, 12.439], [3.892, 2.138, 6.011], [4.679, 3.568, 8.023], [0.535, 7.675, 8.369], [0.061, 2.708, 6.56], [7.793, 3.664, 11.864], [7.195, 4.681, 6.062], [7.486, 8.92, 6.649], [1.434, 8.998, 8.613], [0.747, 5.16, 5.549], [8.038, 5.991, 16.893], [3.81, 9.864, 6.188], [10.459, 7.04, 9.732], [7.814, 0.988, 11.223], [5.918, 8.343, 13.001], [2.92, 1.816, 12.409], [7.202, 4.192, 7.599], [10.064, 4.243, 6.211], [6.985, 6.324, 11.634], [3.336, 5.625, 11.192], [5.148, 2.332, 8.952], [7.341, 6.294, 6.0], [0.371, 0.977, 8.816], [4.101, 2.613, 11.641], [2.232, 0.052, 10.523], [2.702, 7.331, 5.677], [9.688, 4.899, 7.662], [8.979, 2.593, 8.636], [5.714, 4.137, 5.584], [1.72, 5.586, 11.056], [3.84, 4.201, 11.745], [8.269, 5.033, 9.799], [9.943, 1.676, 7.684], [3.702, 6.742, 12.342], [5.21, 1.019, 7.965], [3.916, 9.949, 12.462], [9.733, 0.705, 23.551], [7.758, 7.634, 18.771], [8.876, 10.372, 17.643], [0.983, 3.098, 21.535], [2.736, 4.515, 22.017], [0.983, 1.852, 23.123], [7.989, 7.097, 23.126], [6.578, 7.498, 16.995], [6.235, 4.516, 22.016], [6.307, 2.732, 17.984], [1.165, 9.249, 17.768], [8.59, 5.77, 18.819], [4.819, 1.323, 17.19], [2.495, 9.046, 16.276], [9.656, 4.336, 19.951], [7.995, 8.346, 21.544], [9.999, 1.915, 19.476], [0.985, 5.626, 21.736], [9.736, 9.761, 22.029], [0.987, 8.347, 21.543], [0.993, 3.458, 19.339], [10.321, 6.673, 18.904], [9.739, 8.393, 23.506], [2.735, 8.395, 23.499], [7.984, 1.85, 23.121], [2.733, 3.148, 23.492], [2.862, 3.748, 15.414], [3.062, 2.154, 16.838], [9.734, 3.146, 23.497], [4.484, 0.377, 21.733], [9.89, 9.582, 19.834], [5.034, 4.426, 14.544], [1.922, 1.851, 18.436], [1.774, 7.165, 16.266], [4.384, 5.229, 19.248], [1.315, 5.356, 15.896], [4.486, 5.63, 21.728], [2.672, 4.358, 19.926], [6.232, 3.146, 23.487], [8.255, 10.259, 14.933], [2.733, 9.763, 22.026], [7.877, 9.591, 19.179], [2.74, 5.952, 23.545], [5.267, 6.869, 18.408], [7.987, 0.373, 21.737], [2.497, 0.548, 15.911], [5.627, 6.495, 15.522], [7.165, 1.552, 19.294], [2.734, 0.707, 23.548], [10.156, 5.531, 14.981], [0.982, 0.375, 21.738], [4.482, 3.103, 21.533], [6.234, 9.764, 22.025], [6.169, 4.597, 19.851], [6.236, 5.953, 23.544], [2.908, 6.994, 19.439], [7.99, 3.098, 21.535], [7.987, 5.626, 21.733], [0.224, 0.531, 18.193], [4.309, 8.576, 19.359], [4.483, 1.853, 23.117], [4.488, 7.099, 23.123], [9.735, 5.951, 23.549], [9.736, 4.513, 22.021], [3.989, 8.984, 17.396], [0.986, 7.098, 23.128], [3.572, 8.108, 14.277], [6.237, 8.395, 23.497], [2.667, 9.555, 19.917], [4.486, 8.352, 21.541], [6.232, 0.706, 23.546], [1.14, 8.032, 19.479], [8.714, 0.878, 16.192], [7.12, 1.655, 16.367], [6.016, 9.565, 19.925], [-0.193, 1.488, 16.494], [8.015, 3.754, 18.244], [6.584, 9.459, 17.27], [7.282, 5.242, 14.334], [5.93, 0.259, 16.282], [3.72, 4.587, 14.758], [8.465, 2.757, 19.744], [3.434, 6.873, 13.66], [8.16, 7.873, 15.204], [5.172, 10.107, 14.855], [4.486, 3.813, 17.816], [8.641, 9.015, 14.603], [8.552, 6.097, 15.192], [3.003, 5.75, 14.364], [9.598, 8.844, 13.611], [1.07, 4.352, 17.554], [6.025, 5.419, 14.782]]}, "run_times": ["melt and quench of 2 cells with the learned potential PET-MAD, 64 runs (164 atoms): 2,103 to 6,297 s each on 4 vCPUs (AMD EPYC, Intel Xeon).", "r²SCAN relaxation, 128 runs (164 atoms): 118 to 925 s each on 16 vCPUs (AMD EPYC, Intel Xeon).", "HSE06 single point, 4 runs (164 atoms): 369 to 558 s each on 16 vCPUs (AMD EPYC)."]}